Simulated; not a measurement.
{"material": "amorphous SiO₂/largely crystalline HfO₂ with an oxide layer of 50% Ag and 50% Dy", "family": "dipole layers between amorphous silica and largely crystalline hafnia", "design": {"dopant": "Ag", "codopant": "Dy", "share": 50}, "added_cations_1e14_per_cm2": {"Ag": 3.63, "Dy": 3.63}, "method": "Learned potentials made this structure. NEP89 quenched the two films, and PET-MAD relaxed them, and then, with every mass set to 25 u, melted the middle of the stack at 5000 K, held it at 3200 K for 4.5 ps, cooled it to 1400 K in 9 ps and then to 100 K, and relaxed it. r²SCAN in our DFT code at 500 eV (PAW, Γ point, dipole correction) then relaxed it for up to 12 steps, towards 0.12 eV/Å. Atoms tagged 0 stayed where the potentials put them, and those tagged 2 moved as one body. The undoped stacks' and crystalline oxides' values were calculated beforehand in our DFT code, with the same PAW files. A threshold shift is the vacuum step of a blank, which is the same stack with a layer of HfO₂, less this stack's. The learned potential is poor for open 4f shells, so it melted Y in place of Dy, and only the DFT relaxation tells the two apart. There Dy is trivalent, with its 4f electrons held in the core, so their levels are left out of the gap.", "check_against_measurements": "This method missed its check: for six elements, differences between mean shifts were 0.32 V off, where 0.25 was allowed and predicting no change gives 0.44. That supports a large change's direction, and not its size. The other quantities are unchecked. No measured shift was compared for Ag. Measured with Dy alone, in other stacks: about −0.25 V from a 1 nm cap, of which an unknown share reached the interface (Van Elshocht et al., Journal of Vacuum Science and Technology B 27, 209, 2009).", "limits": "There is no silicon channel, gate metal or fixed charge, and the layer was put at the interface by hand. The potentials have no explicit long-range electrostatics. PET-MAD's energies favour large dipoles more than r²SCAN's do, so it probably exaggerates differences between layers. The slab's free faces can set its gap. The melt's height is fixed by an assumed volume for each oxide, which the added thickness mostly repeats.", "note": "This is one small glass. Its step scatters from glass to glass by 0.6 to 1.2 V, depending on the layer, so only the mean of many is a prediction. A state's shares are as our DFT code divides it among the atoms, and another division would give other shares.", "caution": "Some of these results are doubtful; see the notes after them.", "zero_of_the_shifts": "The blank only adds HfO₂ to HfO₂, which should shift nothing, yet its vacuum step lies 0.26 ± 0.05 V from that of the stack with no layer, for an unknown cause. So the zero of these shifts is unsure by about that much, and those from the blank were mostly more negative than the measured ones.", "threshold_shift_of_all_cells_V": {"mean": -0.834, "standard_error": 0.084, "cells": 120, "mean_from_the_stack_with_no_layer": -0.566}, "r2SCAN": {"vacuum_step_hafnia_less_silica_eV": -0.554, "slab_gap_eV": 3.159, "highest_filled_state_shares": {"O": 0.4, "Si": 0.02, "Hf": 0.01, "Dy": 0.0, "Ag": 0.57}, "lowest_empty_state_shares": {"O": 0.47, "Si": 0.06, "Hf": 0.04, "Dy": 0.02, "Ag": 0.42}, "threshold_shift_V": -0.591, "largest_force_left_eV_per_angstrom": 0.072, "dopants": {"Ag": {"effective_coordination_number": 2.46, "oxygen_bond_angstrom": 2.224, "share_of_its_oxygens_on_Si": 0.67, "share_of_its_oxygens_on_Hf": 0.33}, "Dy": {"effective_coordination_number": 5.12, "oxygen_bond_angstrom": 2.266, "share_of_its_oxygens_on_Si": 0.41, "share_of_its_oxygens_on_Hf": 0.82}}, "Si_O_Si_bridges": 41, "oxygens_on_one_Si": 14, "O_O_bonds": 0}, "structure_from_the_learned_potentials": {"cell_angstrom": [10.5, 10.5, 29.0], "elements": "O O O O O O O O O Si O O Si Si O Si Si Si O O O O O O O Si O O O O O Si O O O O O O O O O O Si Si Si O Si O O O Si O O O Si Si O O Si Si Si O Si O Si Si O O Si O Si Si O Hf O O Hf Hf Hf O O Hf Hf O O O O Hf O O O O Hf Hf Hf Hf Hf O O O O Hf Hf O O O Hf O Hf O O O Hf Hf O O Hf O O Hf O Hf O O O Hf Hf O O O O O O Hf O O O O O O O O O O O Dy Ag O O O Dy Dy O O Ag O Ag O Ag Dy", "tags": "0110111011010100010100100010011100100001110011011111110100010000010011112111221212211112112211111122211222221222112122222212122111112212221211111111111111111111", "positions_angstrom": [[2.528, 2.356, 7.855], [3.394, 9.606, 10.007], [9.682, 2.082, 11.774], [9.384, 2.866, 5.582], [2.568, 2.851, 15.29], [1.52, 7.497, 13.577], [5.079, 8.639, 17.209], [5.701, 1.542, 8.24], [2.798, 1.292, 17.487], [2.204, 8.471, 9.819], [9.777, 0.232, 5.852], [2.353, 7.486, 11.099], [1.121, 2.605, 8.629], [8.327, 1.299, 11.303], [4.651, 5.591, 5.312], [5.046, 5.304, 8.466], [5.757, 1.38, 6.627], [9.807, 9.368, 9.838], [10.267, 6.33, 7.667], [7.408, 0.887, 12.604], [6.161, 8.542, 7.97], [0.676, 4.146, 8.472], [3.747, 5.843, 12.73], [8.3, 8.687, 6.3], [2.06, 7.514, 8.453], [2.782, 2.344, 6.236], [4.851, 10.447, 12.359], [6.246, 7.569, 5.527], [6.214, 5.723, 7.434], [0.915, 9.444, 9.903], [8.913, 10.433, 10.665], [2.866, 7.158, 12.622], [2.756, 3.814, 5.548], [6.211, 10.37, 6.153], [7.343, 2.17, 10.309], [10.495, 1.789, 7.787], [9.468, 9.701, 8.306], [2.093, 6.323, 6.143], [4.251, 1.66, 6.014], [5.815, 9.145, 10.393], [1.229, 2.094, 10.142], [7.238, 6.99, 9.844], [6.706, 8.83, 6.473], [8.045, 3.649, 6.168], [4.682, 10.283, 10.747], [1.651, 2.879, 12.598], [3.29, 5.213, 6.131], [8.204, 6.231, 12.158], [4.821, 1.405, 10.448], [4.813, 6.678, 9.356], [0.82, 1.811, 11.687], [5.49, 3.956, 9.38], [9.523, 7.904, 10.452], [3.714, 8.417, 13.263], [1.117, 7.121, 7.182], [5.92, 0.722, 13.317], [1.428, 1.684, 5.587], [7.371, 4.934, 5.34], [9.78, 4.975, 8.434], [1.377, 3.223, 14.19], [6.162, 5.963, 5.829], [6.855, 2.518, 6.192], [9.676, 9.382, 6.735], [8.59, 4.231, 7.608], [10.389, 1.69, 6.156], [5.975, 7.859, 9.402], [3.717, 4.89, 7.661], [0.492, 8.458, 6.49], [8.574, 6.61, 10.654], [9.271, 5.329, 9.916], [5.856, 2.357, 9.607], [4.058, 7.392, 17.55], [3.324, 9.082, 23.688], [1.598, 6.451, 19.493], [8.916, 3.06, 18.78], [0.254, 8.02, 19.094], [1.575, 2.681, 23.258], [1.576, 7.93, 23.255], [8.57, 1.331, 19.533], [6.827, 6.641, 23.624], [3.258, 5.413, 19.994], [3.324, 5.266, 22.157], [5.075, 7.929, 23.256], [6.238, 2.933, 19.464], [0.651, 2.725, 17.333], [9.622, 4.988, 15.864], [6.791, 5.498, 20.056], [10.329, 0.016, 22.157], [0.35, 10.039, 14.772], [10.233, 5.446, 19.808], [10.323, 3.832, 23.681], [5.074, 9.396, 21.868], [1.217, 1.067, 16.023], [5.081, 4.56, 19.228], [9.966, 4.318, 17.738], [8.394, 6.544, 19.635], [2.602, 3.266, 17.871], [8.437, 0.22, 17.798], [10.326, 6.642, 23.624], [3.327, 1.392, 23.63], [1.576, 4.145, 21.866], [6.699, 9.635, 18.008], [9.618, 8.955, 17.653], [8.578, 9.4, 21.864], [1.578, 1.419, 21.676], [8.579, 6.671, 21.67], [8.575, 2.679, 23.251], [10.326, 9.084, 23.682], [4.95, 1.43, 19.518], [6.822, 3.83, 23.677], [5.072, 1.417, 21.67], [6.826, 1.39, 23.621], [8.325, 6.583, 15.948], [1.874, 9.652, 13.637], [5.075, 6.668, 21.672], [6.766, 0.2, 19.916], [5.074, 2.68, 23.251], [8.575, 4.149, 21.863], [8.581, 1.42, 21.668], [10.325, 5.265, 22.156], [1.578, 6.667, 21.672], [6.826, 0.014, 22.155], [10.218, 0.258, 19.982], [3.325, 3.833, 23.683], [7.788, 8.562, 16.541], [6.824, 5.266, 22.156], [3.325, 0.015, 22.161], [10.13, 7.598, 16.22], [3.545, 0.03, 20.067], [5.556, 0.767, 17.652], [0.21, 2.218, 14.668], [0.638, 10.179, 17.372], [1.578, 9.394, 21.864], [8.577, 7.932, 23.252], [3.555, 2.947, 19.58], [3.325, 6.64, 23.628], [10.326, 1.391, 23.627], [5.073, 4.147, 21.861], [1.462, 5.224, 17.769], [6.826, 9.082, 23.681], [4.984, 6.195, 18.044], [1.175, 4.812, 14.182], [4.428, 3.635, 17.249], [2.888, 0.179, 15.0], [1.316, 0.351, 12.179], [1.352, 6.398, 15.598], [6.014, 6.015, 12.601], [8.296, 5.804, 17.784], [8.002, 8.373, 19.07], [2.834, 7.844, 18.559], [5.225, 8.218, 14.929], [1.701, 9.974, 19.246], [6.708, 6.67, 14.829], [6.11, 10.292, 14.651], [9.783, 5.377, 13.253], [5.333, 2.12, 13.862], [8.676, 10.337, 14.609], [3.417, 7.152, 16.049], [4.272, 3.796, 13.025], [4.489, 1.643, 15.901]]}, "structure_after_r2SCAN": {"cell_angstrom": [10.5, 10.5, 29.0], "elements": "O O O O O O O O O Si O O Si Si O Si Si Si O O O O O O O Si O O O O O Si O O O O O O O O O O Si Si Si O Si O O O Si O O O Si Si O O Si Si Si O Si O Si Si O O Si O Si Si O Hf O O Hf Hf Hf O O Hf Hf O O O O Hf O O O O Hf Hf Hf Hf Hf O O O O Hf Hf O O O Hf O Hf O O O Hf Hf O O Hf O O Hf O Hf O O O Hf Hf O O O O O O Hf O O O O O O O O O O O Dy Ag O O O Dy Dy O O Ag O Ag O Ag Dy", "tags": "0110111011010100010100100010011100100001110011011111110100010000010011112111221212211112112211111122211222221222112122222212122111112212221211111111111111111111", "positions_angstrom": [[2.528, 2.356, 7.855], [3.338, 9.586, 9.966], [9.552, 2.124, 11.736], [9.384, 2.866, 5.582], [2.151, 2.934, 15.375], [1.172, 7.487, 13.498], [4.426, 8.604, 17.2], [5.701, 1.542, 8.24], [2.215, 1.288, 17.463], [2.142, 8.46, 9.823], [9.777, 0.232, 5.852], [2.254, 7.467, 11.092], [1.121, 2.605, 8.629], [8.208, 1.305, 11.309], [4.651, 5.591, 5.312], [5.046, 5.304, 8.466], [5.757, 1.38, 6.627], [9.744, 9.376, 9.86], [10.267, 6.33, 7.667], [7.203, 0.925, 12.555], [6.161, 8.542, 7.97], [0.676, 4.146, 8.472], [3.488, 5.865, 12.852], [8.3, 8.687, 6.3], [2.06, 7.514, 8.453], [2.782, 2.344, 6.236], [4.685, 10.408, 12.338], [6.246, 7.569, 5.527], [6.214, 5.723, 7.434], [0.855, 9.429, 9.912], [8.825, 10.446, 10.662], [2.592, 7.163, 12.667], [2.756, 3.814, 5.548], [6.211, 10.37, 6.153], [7.288, 2.199, 10.286], [10.495, 1.789, 7.787], [9.468, 9.701, 8.306], [2.093, 6.323, 6.143], [4.251, 1.66, 6.014], [5.751, 9.117, 10.405], [1.182, 2.124, 10.156], [7.248, 7.001, 9.71], [6.706, 8.83, 6.473], [8.045, 3.649, 6.168], [4.608, 10.262, 10.729], [1.487, 2.888, 12.644], [3.29, 5.213, 6.131], [7.972, 6.216, 12.067], [4.778, 1.381, 10.428], [4.8, 6.668, 9.365], [0.683, 1.845, 11.678], [5.449, 3.956, 9.381], [9.452, 7.926, 10.517], [3.374, 8.462, 13.323], [1.117, 7.121, 7.182], [5.735, 0.7, 13.308], [1.428, 1.684, 5.587], [7.371, 4.934, 5.34], [9.78, 4.975, 8.434], [1.035, 3.235, 14.193], [6.162, 5.963, 5.829], [6.855, 2.518, 6.192], [9.676, 9.382, 6.735], [8.59, 4.231, 7.608], [10.389, 1.69, 6.156], [5.95, 7.858, 9.391], [3.717, 4.89, 7.661], [0.492, 8.458, 6.49], [8.509, 6.612, 10.616], [9.268, 5.348, 9.913], [5.805, 2.356, 9.606], [3.387, 7.369, 17.505], [2.589, 9.062, 23.636], [0.948, 6.444, 19.444], [8.305, 3.02, 18.647], [-0.406, 8.031, 19.054], [0.84, 2.662, 23.206], [0.841, 7.911, 23.203], [7.773, 1.382, 19.489], [6.092, 6.621, 23.572], [2.575, 5.401, 19.959], [2.589, 5.247, 22.105], [4.34, 7.91, 23.204], [5.621, 2.82, 19.49], [0.082, 2.727, 17.221], [9.147, 5.048, 15.795], [6.113, 5.449, 19.999], [9.594, -0.003, 22.105], [-0.046, 9.972, 14.696], [9.572, 5.416, 19.733], [9.588, 3.812, 23.629], [4.339, 9.377, 21.816], [0.702, 1.015, 15.996], [4.438, 4.505, 19.203], [9.392, 4.303, 17.677], [7.726, 6.469, 19.578], [2.025, 3.294, 17.703], [7.7, 0.185, 17.792], [9.591, 6.623, 23.572], [2.592, 1.372, 23.578], [0.841, 4.126, 21.814], [6.012, 9.575, 18.061], [8.924, 8.962, 17.659], [7.843, 9.381, 21.812], [0.843, 1.399, 21.624], [7.844, 6.652, 21.618], [7.84, 2.66, 23.198], [9.591, 9.064, 23.63], [4.208, 1.388, 19.453], [6.088, 3.81, 23.625], [4.337, 1.398, 21.618], [6.092, 1.371, 23.569], [7.772, 6.555, 15.91], [1.538, 9.647, 13.623], [4.34, 6.649, 21.62], [6.015, 0.123, 19.9], [4.339, 2.66, 23.199], [7.84, 4.129, 21.811], [7.846, 1.401, 21.616], [9.59, 5.246, 22.104], [0.843, 6.648, 21.62], [6.091, -0.006, 22.103], [9.438, 0.264, 19.927], [2.59, 3.813, 23.631], [7.08, 8.46, 16.557], [6.09, 5.246, 22.103], [2.59, -0.005, 22.109], [9.489, 7.67, 16.169], [2.819, 0.008, 20.022], [4.906, 0.712, 17.619], [-0.136, 2.198, 14.566], [-0.076, 10.228, 17.332], [0.843, 9.375, 21.812], [7.842, 7.913, 23.2], [2.898, 2.964, 19.48], [2.59, 6.621, 23.575], [9.591, 1.371, 23.575], [4.338, 4.127, 21.809], [0.858, 5.232, 17.705], [6.091, 9.062, 23.629], [4.279, 6.158, 18.036], [0.778, 4.811, 14.184], [3.954, 3.579, 17.248], [2.454, 0.235, 14.996], [1.101, 0.361, 12.153], [0.751, 6.471, 15.532], [5.772, 6.003, 12.45], [7.681, 5.733, 17.715], [7.341, 8.307, 19.07], [2.151, 7.831, 18.49], [4.85, 8.213, 14.98], [0.93, 10.006, 19.25], [6.239, 6.627, 14.682], [5.934, 10.196, 14.583], [9.451, 5.282, 13.183], [5.074, 2.059, 13.896], [8.275, 10.014, 14.704], [2.816, 7.134, 15.988], [4.103, 3.844, 13.16], [4.024, 1.685, 15.88]]}, "notes_on_the_results": {"known_limit": "Where our DFT code holds a lanthanide's 4f shell in the core, it uses pslibrary's PAW files with an added f projector. That projector was set by agreement with VASP, so a repeat in VASP isn't wholly independent. "}, "run_times": ["melt and quench of 2 cells with the learned potential PET-MAD, 64 runs (160 atoms): 2,062 to 4,887 s each on 4 vCPUs (AMD EPYC, Intel Xeon).", "r²SCAN relaxation in our DFT code, 120 runs (160 atoms): 135 to 909 s each on 16 vCPUs (AMD EPYC, Intel Xeon).", "HSE06 single point in our DFT code, 3 runs (160 atoms): 547 to 818 s each on 16 vCPUs (AMD EPYC)."]}